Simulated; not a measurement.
{"material": "amorphous In₂₈Zn₂₈Ga₂₆Al₁₈ oxide", "family": "amorphous oxide semiconductors", "design": {"base": "In", "second": "Ga", "second_percent": 26, "third": "Zn", "third_percent": 28, "fourth": "Al", "fourth_percent": 18}, "nominal_atomic_percent": {"Al": 7.63, "Ga": 11.02, "In": 11.86, "O": 57.63, "Zn": 11.86}, "method": "One cell of this glass, which learned potentials quenched from the melt and DFT then relaxed. One cell's values scatter about the glass's. Springs kept the hot anions from pairing. So fast a quench leaves more disorder than a real glass has, and the composition may really crystallise or unmix. VASP then calculated the cells in r²SCAN+rVV10 at one k-point, without spin. A cell counts as relaxed if no force is over 0.15 eV/Å. A learned potential proposes how the ions follow a strain or a field, and directions in which it slides are pinned. That can leave one cell's modulus a fifth too high. The moduli are Voigt's averages, an upper bound. Neighbours are counted within 1.32 times the cation's usual distance to its three nearest anions, and their means are over the cations. The mean bond length averages each kind of bond's median. The formation energy is from the elements' crystals and molecules, whose runs had their own cutoff and k-meshes, with no correction. The electrons' responses are plain r²SCAN's. ε∞ is from our DFT code, by perturbation theory on a 3×3×3 mesh, with the cells as VASP had relaxed them. The ions' part of κ is VASP's, with Born charges from a finite field at one k-point. The spectrum is VASP's, of independent electrons on a 3×3×3 mesh, with the empty bands raised by HSE06's shift. Tauc's line is fitted where α is 30,000 to 200,000 per cm, and no gap is given where it ends well below the cells' lowest transitions. The index is at 633 nm, from our DFT code's ε∞, with that spectrum's dispersion.", "check_against_measurements": {"summary": "Against measurements on dense films and bulk glasses of oxides and oxynitrides, this method's mean error, and its root-mean-square error in a change, were: density 1% low and 5% (45 cases); Young's modulus 18% low and 21% (29 cases); index 1% high and 3% (34 cases); dielectric constant κ 3% low and 37% (76 cases); Tauc gap 13% low and 23% (31 cases, and 1 with no value). Over amorphous materials of all sorts, they were 1% high and 2% for 50 bond lengths, and 1% high and 13% for 53 coordination numbers. No formation energy or thermal conductivity was compared. Those cases had ε∞ from VASP's finite field at one k-point, so the index and κ with our DFT code's ε∞ haven't been compared with measurements.", "properties": {"density": {"bar": "met", "least_change_taken_as_resolved": "12%"}, "Young's modulus": {"bar": "missed, with an error in a change of 21% (23% among films), against a bar of 11% and 64% for predicting no change", "least_change_taken_as_resolved": "26%"}, "refractive index": {"bar": "missed, with an error in a change of 4.1% among films, against a bar of 3.5% and 19% for predicting no change", "least_change_taken_as_resolved": "7%"}, "dielectric constant κ": {"bar": "missed, with an error in a change of 37% (45% among films), against a bar of 15% and 90% for predicting no change", "least_change_taken_as_resolved": "57%"}, "mean bond length": {"bar": "missed, with an error in a change of 2.7% among films, against a bar of 2% and 22% for predicting no change", "least_change_taken_as_resolved": "4%"}, "mean coordination number": {"bar": "missed, with an error in a change of 13% (15% among films), against a bar of 10% and 69% for predicting no change", "least_change_taken_as_resolved": "17%"}}}, "atoms_in_the_cell": {"Al": 7, "Ga": 11, "In": 12, "O": 57, "Zn": 12}, "density_g_per_cm3": 5.66, "youngs_modulus_gpa": 117.993, "mean_coordination": 4.905, "mean_bond_length_angstrom": 1.999, "formation_energy_ev_per_atom": -2.039, "static_dielectric_constant": 13.677, "refractive_index": 2.023, "bulk_modulus_gpa": 101.833, "shear_modulus_gpa": 45.143, "electronic_dielectric_constant": 3.927, "hse06_gap_between_levels_at_gamma_ev": 2.598, "failures": [], "structure_from_the_learned_potential": {"cubic_cell_side_angstrom": 10.585, "positions_angstrom": {"Al": [[5.387, 8.676, 5.134], [7.206, 1.785, 6.163], [6.322, 7.183, 3.021], [4.571, 0.292, 6.929], [1.053, 5.021, 9.144], [2.151, 2.694, 7.329], [9.822, 2.439, 8.279]], "Ga": [[3.212, 6.504, 3.916], [4.881, 7.167, 8.075], [6.127, 4.648, 8.078], [6.891, 4.288, 4.522], [8.302, 10.0, 4.675], [9.652, 4.731, 3.033], [7.567, 2.16, 2.87], [2.114, 10.436, 7.98], [2.762, 9.139, 1.665], [0.599, 5.958, 5.842], [5.907, 7.147, 0.221]], "In": [[7.777, 7.043, 6.018], [9.976, 2.728, 0.666], [7.503, 10.166, 1.177], [2.451, 0.398, 4.761], [0.36, 8.076, 3.437], [1.942, 3.458, 3.71], [6.836, 2.038, 9.129], [8.929, 5.807, 8.811], [0.032, 10.309, 10.382], [7.296, 9.42, 8.193], [10.365, 8.857, 6.97], [2.1, 7.576, 9.866]], "O": [[10.332, 3.788, 9.391], [4.77, 7.519, 3.946], [8.557, 3.903, 1.71], [5.84, 8.299, 9.295], [3.533, 1.93, 3.727], [9.868, 6.522, 2.413], [9.632, 9.676, 3.475], [2.302, 5.453, 10.442], [1.912, 1.485, 8.836], [2.42, 4.125, 8.356], [8.951, 9.164, 0.14], [5.244, 5.784, 9.516], [0.291, 5.718, 7.607], [6.164, 3.427, 3.064], [6.256, 0.653, 7.16], [0.391, 2.481, 6.972], [10.046, 7.427, 5.378], [9.42, 1.314, 9.579], [0.885, 9.237, 8.753], [3.868, 8.107, 0.508], [0.753, 1.745, 4.208], [2.598, 3.755, 5.832], [3.619, 0.125, 0.929], [7.782, 6.52, 10.464], [0.253, 4.692, 4.575], [1.158, 8.782, 0.778], [5.982, 8.178, 6.728], [0.046, 6.389, 10.061], [3.538, 4.789, 3.417], [5.04, 5.662, 6.886], [3.908, 3.004, 0.792], [3.323, 1.482, 6.578], [5.841, 5.908, 1.742], [8.674, 10.026, 6.497], [2.054, 7.098, 2.618], [7.705, 5.299, 7.18], [1.897, 9.684, 3.237], [8.295, 2.37, 7.386], [6.62, 0.128, 9.83], [7.177, 6.069, 4.224], [2.267, 6.655, 5.472], [6.58, 8.313, 1.67], [3.89, 10.05, 8.305], [6.134, 3.176, 5.796], [7.647, 1.129, 4.586], [0.898, 1.234, 1.017], [4.392, 10.047, 5.374], [5.144, 3.108, 8.515], [8.606, 3.532, 4.245], [6.325, 0.96, 2.09], [8.688, 7.812, 7.854], [3.048, 7.204, 8.087], [0.613, 3.988, 2.069], [1.408, 10.021, 6.313], [7.463, 3.969, 9.55], [8.917, 1.245, 1.914], [7.029, 8.652, 4.388]], "Zn": [[9.332, 7.367, 0.704], [4.73, 4.296, 2.0], [3.892, 4.246, 9.781], [4.687, 9.788, 10.106], [2.611, 1.669, 0.09], [7.253, 4.824, 0.699], [4.295, 2.954, 5.294], [1.238, 5.747, 1.432], [10.102, 2.85, 5.324], [3.118, 5.436, 6.891], [4.515, 1.472, 2.11], [0.07, 0.64, 2.776]]}}, "structure_relaxed_by_dft": {"cubic_cell_side_angstrom": 10.574, "positions_angstrom": {"Al": [[5.384, 8.673, 5.129], [7.194, 1.785, 6.16], [6.329, 7.192, 3.024], [4.576, 0.296, 6.929], [1.057, 5.012, 9.139], [2.153, 2.692, 7.324], [9.813, 2.438, 8.268]], "Ga": [[3.211, 6.5, 3.909], [4.882, 7.172, 8.051], [6.114, 4.638, 8.045], [6.882, 4.301, 4.54], [8.3, 9.986, 4.664], [9.628, 4.729, 3.025], [7.568, 2.178, 2.874], [2.117, 10.426, 7.971], [2.764, 9.132, 1.669], [0.587, 5.944, 5.833], [5.897, 7.144, 0.22]], "In": [[7.784, 7.046, 6.013], [9.962, 2.719, 0.669], [7.509, 10.162, 1.189], [2.446, 0.4, 4.767], [0.369, 8.062, 3.434], [1.924, 3.451, 3.704], [6.84, 2.031, 9.118], [8.912, 5.777, 8.811], [0.027, 10.293, 10.361], [7.326, 9.402, 8.226], [10.366, 8.822, 6.971], [2.102, 7.572, 9.856]], "O": [[10.331, 3.774, 9.388], [4.77, 7.514, 3.942], [8.526, 3.874, 1.711], [5.844, 8.294, 9.282], [3.518, 1.932, 3.726], [9.859, 6.516, 2.406], [9.609, 9.641, 3.437], [2.312, 5.462, 10.425], [1.906, 1.484, 8.837], [2.421, 4.12, 8.35], [8.921, 9.159, 0.086], [5.244, 5.778, 9.487], [0.286, 5.707, 7.603], [6.141, 3.435, 3.084], [6.262, 0.651, 7.165], [0.396, 2.476, 6.967], [10.021, 7.414, 5.365], [9.396, 1.307, 9.56], [0.894, 9.216, 8.75], [3.867, 8.098, 0.502], [0.743, 1.734, 4.208], [2.584, 3.753, 5.824], [3.615, 0.129, 0.936], [7.769, 6.506, 10.453], [0.246, 4.679, 4.563], [1.145, 8.779, 0.788], [5.992, 8.177, 6.719], [0.05, 6.372, 10.061], [3.536, 4.772, 3.445], [5.028, 5.658, 6.848], [3.908, 3.009, 0.792], [3.314, 1.476, 6.584], [5.828, 5.911, 1.749], [8.672, 9.989, 6.492], [2.05, 7.085, 2.605], [7.699, 5.288, 7.152], [1.895, 9.672, 3.248], [8.295, 2.377, 7.366], [6.611, 0.132, 9.838], [7.194, 6.075, 4.211], [2.246, 6.675, 5.461], [6.583, 8.315, 1.665], [3.894, 10.033, 8.301], [6.121, 3.178, 5.812], [7.64, 1.128, 4.586], [0.893, 1.227, 1.006], [4.39, 10.046, 5.371], [5.143, 3.096, 8.513], [8.589, 3.523, 4.245], [6.325, 0.979, 2.082], [8.694, 7.784, 7.859], [3.041, 7.202, 8.066], [0.604, 3.976, 2.056], [1.396, 10.004, 6.306], [7.472, 3.965, 9.541], [8.918, 1.234, 1.914], [7.014, 8.645, 4.365]], "Zn": [[9.313, 7.371, 0.696], [4.715, 4.302, 2.008], [3.892, 4.249, 9.772], [4.697, 9.794, 10.102], [2.607, 1.679, 0.101], [7.227, 4.815, 0.708], [4.294, 2.979, 5.267], [1.211, 5.744, 1.413], [10.079, 2.833, 5.325], [3.099, 5.441, 6.883], [4.515, 1.476, 2.119], [0.087, 0.62, 2.772]]}}, "run_times": ["r²SCAN response to a field in our DFT code, 4 runs (99 to 104 atoms): 25 to 32 s each on one H100."]}